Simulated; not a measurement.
{"formula": "Sr4GeP", "space_group": "P4/mmm", "property": "electric field gradients and quadrupole couplings", "method": {"name": "r²SCAN", "program": "dft", "known_error": "These runs use the DFT code's usual PAW data, as the ground state did."}, "notes": ["The gradients are for atoms at rest. Vzz is the tensor's principal value of largest size. A coupling is the size of eQVzz/h, for the isotope's tabulated quadrupole moment Q (Stone, IAEA, INDC(NDS)-0833, 2021)."], "caution": "Some of these results are doubtful; see the notes after them.", "structure": {"cell": {"a": 5.268, "c": 7.436}, "sites": [["Sr", "4i", 0, 0.5, 0.2538], ["Ge", "1a", 0, 0, 0], ["P", "1d", 0.5, 0.5, 0.5]], "relaxed_in": "r²SCAN", "starting_structure": "a calculated one from the Alexandria database"}, "values": {"sites": {"Sr": {"Vzz_1e21_V_per_m2": -1.65, "asymmetry": 0.62, "isotope": "87Sr", "quadrupole_coupling_size_MHz": 12.2, "highest_NQR_line_MHz": 1.97}, "Ge": {"Vzz_1e21_V_per_m2": 0.15, "asymmetry": 0.0, "Vzz_axis": "along c", "isotope": "73Ge", "quadrupole_coupling_size_MHz": 0.706, "highest_NQR_line_MHz": 0.118}, "P": {"Vzz_1e21_V_per_m2": -0.01}}}, "ground_state": {"method": "r²SCAN", "program": "dft", "energy_above_hull_meV_per_atom": 25, "magnetic_order": "ferromagnetic", "kind_of_order_is_decided_in_this_method": false}, "notes_on_the_results": {"notes": ["At Ge, a coarser mesh of k-points changes the gradient by 27%.", "By Löwdin's projections in the DFT code, Ge's p orbital along the axis of Vzz holds 1.14 electrons, and the two across it 1.14 each on average. These counts move charge from anions to cations, so they compare only between sites with like neighbours, and to about 0.03 electron. In our tests an imbalance of under 0.2 electron followed the gradient poorly.", "At Sr and P, a coarser mesh of k-points may change the gradient by up to a quarter, or by 0.04 × 10²¹ V/m² where it is small.", "At P the asymmetry comes out as 0.00. Only Vzz is given as a value, and it shows only that the gradient is near zero, since in a metal so small a one may be mostly the k-mesh's noise.", "The remaining notes are on the crystal's structure and ground state.", "The magnetic order is undecided, since a rougher run with opposed spins, which are slight within the atomic spheres, ended near or below parallel spins and wasn't followed up. DFT often gives a metal weak moments that the real one lacks, so this one's may not be real."]}, "run_times": {"this_property": ["r²SCAN single point with electric field gradients (6 atoms, 1,936 k-points, spin-polarised): 2.0 min on 4 vCPUs (Intel Xeon).", "r²SCAN single point with electric field gradients on a coarser k-mesh as a check (6 atoms, 864 k-points, spin-polarised): 83 s on 4 vCPUs (Intel Xeon).", "r²SCAN single point, 2 runs (6 atoms, 490 k-points, spin-polarised): 60 s to 2.0 min each on 4 vCPUs (AMD EPYC).", "Together these used 25 vCPU-minutes."]}}